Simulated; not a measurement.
{"formula": "K3Al2Bi3", "space_group": "Cmcm", "property": "electric field gradients and quadrupole couplings", "method": {"name": "r²SCAN+rVV10", "program": "dft", "known_error": "In our tests on 74 crystals, 83 quadrupole couplings of various elements lay typically 10% from the measured ones, and within 25% four times in five, though small ones can be far off."}, "notes": ["The gradients are for atoms at rest. Vzz is the tensor's principal value of largest size. A coupling is the size of eQVzz/h, for the isotope's tabulated quadrupole moment Q (Stone, IAEA, INDC(NDS)-0833, 2021, and for Bi arXiv:2503.19488). A site's number counts its element's sites in the structure's order. The gradients are calculated with harder PAW data than usual, which can change the gradients at elements other than Bi by about a tenth.", "Spin–orbit coupling is left out, which can move the gradients at and beside Bi. In our tests it moved some heavy elements' by next to nothing, and Bi's in Bi₂Se₃ by over half.", "The remaining notes are on the crystal's structure and ground state.", "The ground state's two gaps alone don't show whether spin–orbit coupling has inverted the bands.", "Without spin–orbit coupling, the gap in r²SCAN+rVV10 of a compound of Pb, Bi or Po can be far wider than the real one, as it is in PbTe and Bi₂Te₃.", "With spin–orbit coupling a gap in r²SCAN+rVV10 is usually too narrow, unless the bands are inverted, so it needn't be nearer the real one than the gap without."], "caution": "Some of these results are doubtful; see the notes after them.", "values": {"sites": {"K1": {"Vzz_1e21_V_per_m2": -2.11, "asymmetry": 0.63, "isotope": "39K", "quadrupole_coupling_size_MHz": 3.08, "highest_NQR_line_MHz": 1.64}, "K2": {"Vzz_1e21_V_per_m2": -0.32, "asymmetry": 0.21, "isotope": "39K", "quadrupole_coupling_size_MHz": 0.466, "highest_NQR_line_MHz": 0.235}, "Al": {"Vzz_1e21_V_per_m2": -1.91, "asymmetry": 0.51, "isotope": "27Al", "quadrupole_coupling_size_MHz": 6.79, "highest_NQR_line_MHz": 1.94}, "Bi1": {"Vzz_1e21_V_per_m2": -14.5, "asymmetry": 0.97, "Vzz_axis": "along b", "isotope": "209Bi", "quadrupole_coupling_size_MHz": 148, "highest_NQR_line_MHz": 22.7}, "Bi2": {"Vzz_1e21_V_per_m2": -36.1, "asymmetry": 0.25, "Vzz_axis": "at 85° to its shortest bond (to Al)", "isotope": "209Bi", "quadrupole_coupling_size_MHz": 369, "highest_NQR_line_MHz": 61.1}}}, "structure": {"cell": {"a": 21.192, "b": 7.866, "c": 6.866}, "sites": [["K", "4c", 0, 0.1468, 0.25], ["K", "8g", 0.1774, 0.8221, 0.25], ["Al", "8e", 0.4177, 0, 0], ["Bi", "4c", 0, 0.6974, 0.25], ["Bi", "8g", 0.1532, 0.3071, 0.25]], "relaxed_in": "r²SCAN+rVV10", "starting_structure": "a guess, made by putting other elements into another crystal's structure, and relaxing or resizing it with learned potentials"}, "ground_state": {"method": "r²SCAN+rVV10", "program": "dft", "energy_above_hull_meV_per_atom": 0, "magnetic_order": "none"}, "notes_on_the_results": {"notes": ["By Löwdin's projections, Bi1's p orbital along the axis of Vzz holds 1.39 electrons, and the two across it 1.22 each on average; Bi2's p orbital along the axis of Vzz holds 1.57 electrons, and the two across it 1.24 each on average. These counts move charge from anions to cations, so they compare only between sites with like neighbours, and to about 0.03 electron. In our tests such counts followed large changes of a gradient, but not always those of about 10%.", "Where the asymmetry is near 1, Vzz's sign and axis say little.", "The remaining notes are on the crystal's structure and ground state.", "The crystal's relaxation began in space group P2_1/m with 16 atoms in the primitive cell, and ended within 0.03 Å of the higher symmetry of space group Cmcm.", "Learned potentials relaxed some other structures of this formula and put them higher, and DFT didn't calculate them, so one may still be lower."]}, "run_times": {"this_property": ["r²SCAN+rVV10 single point with electric field gradients (16 atoms, 72 k-points, 800 eV cutoff): 48 s on 16 vCPUs (Intel Xeon).", "r²SCAN+rVV10 single point (16 atoms, 72 k-points): 10 s on 16 vCPUs (AMD EPYC).", "Together these used 15 vCPU-minutes."]}}